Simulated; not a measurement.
{"formula": "La8FeAg2", "space_group": "C2/m", "property": "a calculation that gave no result", "of": {"calculation": "the spins' linear response", "settings": {"transition": "Curie", "functional": "r2SCAN"}}, "method": {"name": "the spins' linear response, for the crystal as relaxed in r²SCAN", "program": "dft"}, "notes": ["The remaining notes are on the crystal's structure and ground state.", "r²SCAN puts the magnetic metals Cr, Fe and Co too low in energy beside many of their compounds, so one that has been made can seem unstable, most of all where that element is among its competing phases.", "r²SCAN can give a metal moments that are too large, or that the real one lacks, and can choose the wrong order."], "structure": {"cell": {"a": 19.09, "b": 3.994, "c": 9.542, "beta": 95.54}, "sites": [["La", "4i", 0.0913, 0, 0.5226], ["La", "4i", 0.1459, 0, 0.0009], ["La", "4i", 0.285, 0, 0.658], ["La", "4i", 0.49, 0, 0.7906], ["Fe", "2a", 0, 0, 0], ["Ag", "4i", 0.3291, 0, 0.2536]], "relaxed_in": "r²SCAN", "starting_structure": "a calculated one from the Alexandria database"}, "ground_state": {"method": "r²SCAN", "program": "dft", "energy_above_hull_meV_per_atom": 113, "magnetic_order": "ferromagnetic"}, "notes_on_the_results": {"notes": ["The calculation in r²SCAN gave no ordering temperature. The response couldn't be completed, as happens where a moment dies on the finer mesh or the state is unstable, so there are no values."]}, "run_times": {"this_calculation": ["r²SCAN single point (11 atoms, 60 k-points, spin-polarised, light settings): 88 s on 4 vCPUs (Intel Xeon).", "r²SCAN single point with exchange couplings, stopped by an error (11 atoms, 270 k-points, spin-polarised): 13 min on 16 vCPUs (Intel Xeon).", "Together these used 3.6 vCPU-hours."]}}